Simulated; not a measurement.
{"formula": "La4Cu4O4Se3S", "space_group": "P4mm", "property": "Raman spectrum", "method": {"name": "harmonic modes at Γ, from force constants, Born charges and Raman tensors by perturbation theory in r²SCAN, with Placzek's formula for a powder's areas at 532 nm and 300 K, off resonance", "program": "The DFT code, with our own scripts for the modes, their symmetries and their areas", "known_error": "In our tests on 40 insulators, half of 110 measured Raman lines were met within 1.4%, and nine in ten within 7%; the line of largest area was the one that is measured strongest in 8 of 10 crystals (whose spectra we took from memory), and no efficiency was set against a measured one."}, "notes": ["Strongest means of largest area. Widths aren't calculated, and a narrow line may stand taller.", "Only a few kinds of bond are examined in naming a mode's motion, so it may also stretch others.", "Copper's filled 3d levels lie too high in r²SCAN, which often makes the gap far too narrow, so the electrons' response may be several times too large.", "Stability away from Γ wasn't calculated.", "The remaining notes are on the crystal's structure and ground state.", "r²SCAN puts Cu's and Ag's filled d levels too high, so such a compound's gap is typically 0.6 to 1.1 eV too narrow, and can close."], "caution": "Some of these results are doubtful; see the notes after them.", "structure": {"cell": {"a": 5.717, "c": 8.737}, "sites": [["La", "1a", 0, 0, 0.0003], ["La", "1b", 0.5, 0.5, 0.0017], ["La", "2c", 0.5, 0, 0.2855], ["Cu", "4d", 0.2642, 0.2642, 0.634], ["O", "4d", 0.2501, 0.2501, 0.1433], ["Se", "1a", 0, 0, 0.4802], ["Se", "2c", 0.5, 0, 0.806], ["S", "1b", 0.5, 0.5, 0.4736]], "relaxed_in": "r²SCAN", "starting_structure": "a calculated one from the Materials Project"}, "values": {"lines_allowed_by_symmetry": 30, "strongest_line_cm-1": 64, "strongest_line_percent_of_area": 33, "strongest_line_efficiency_1e-9_per_cm_per_sr": 1000, "total_efficiency_1e-9_per_cm_per_sr": 3200, "lines": [{"frequency_cm-1": 63, "symmetry": "E", "area_percent_of_strongest": 8, "kinetic_energy_and_motion": "Cu 53%, La 36%"}, {"frequency_cm-1": 64, "symmetry": "E", "area_percent_of_strongest": 100, "kinetic_energy_and_motion": "Cu 68%, Se 27%"}, {"frequency_cm-1": 72, "symmetry": "E", "area_percent_of_strongest": 12, "kinetic_energy_and_motion": "Cu 85%"}, {"frequency_cm-1": 74, "symmetry": "B1", "area_percent_of_strongest": "<1", "kinetic_energy_and_motion": "Cu 64%, Se 34%"}, {"frequency_cm-1": 81, "symmetry": "B2", "area_percent_of_strongest": 8, "kinetic_energy_and_motion": "Cu 100%"}, {"frequency_cm-1": 83, "symmetry": "A1", "area_percent_of_strongest": "<1", "kinetic_energy_and_motion": "Cu 67%, Se 21%"}, {"frequency_cm-1": 93, "symmetry": "A1", "area_percent_of_strongest": "<1", "kinetic_energy_and_motion": "La 40%, Cu 39%"}, {"frequency_cm-1": 95, "symmetry": "B2", "area_percent_of_strongest": 58, "kinetic_energy_and_motion": "Cu 100%"}, {"frequency_cm-1": 114, "symmetry": "E", "area_percent_of_strongest": "<1", "kinetic_energy_and_motion": "La 40%, Se 39%, Cu 19%"}, {"frequency_cm-1": 120, "symmetry": "E", "area_percent_of_strongest": "<1", "kinetic_energy_and_motion": "La 97%"}, {"frequency_cm-1": 120, "symmetry": "E", "area_percent_of_strongest": "<1", "kinetic_energy_and_motion": "La 61%, Se 29%"}, {"frequency_cm-1": 126, "symmetry": "A1", "area_percent_of_strongest": "<1", "kinetic_energy_and_motion": "La 97%"}, {"frequency_cm-1": 128, "symmetry": "B1", "area_percent_of_strongest": "<1", "kinetic_energy_and_motion": "La 98%"}, {"frequency_cm-1": 137, "symmetry": "A1", "area_percent_of_strongest": "<1", "kinetic_energy_and_motion": "Se 54%, Cu 42%"}, {"frequency_cm-1": 157, "symmetry": "E", "area_percent_of_strongest": 2, "kinetic_energy_and_motion": "Se 76%, Cu 21%"}, {"frequency_cm-1": 165, "symmetry": "E", "area_percent_of_strongest": 2, "kinetic_energy_and_motion": "Se 83%"}, {"frequency_cm-1": 168, "symmetry": "A1", "area_percent_of_strongest": 20, "kinetic_energy_and_motion": "Se 72%"}, {"frequency_cm-1": 172, "symmetry": "B1", "area_percent_of_strongest": "<1", "kinetic_energy_and_motion": "Se 66%, Cu 34%"}, {"frequency_cm-1": 201, "symmetry": "A1", "area_percent_of_strongest": "<1", "kinetic_energy_and_motion": "La 83%"}, {"frequency_cm-1": 205, "symmetry": "E", "area_percent_of_strongest": "<1", "kinetic_energy_and_motion": "La 100%"}, {"frequency_cm-1": 230, "symmetry": "E", "area_percent_of_strongest": 4, "kinetic_energy_and_motion": "S 82%; stretches Cu–S"}, {"frequency_cm-1": 253, "symmetry": "A1", "area_percent_of_strongest": 10, "kinetic_energy_and_motion": "S 81%; stretches Cu–S"}, {"frequency_cm-1": 279, "symmetry": "B2", "area_percent_of_strongest": "<1", "kinetic_energy_and_motion": "O 100%; stretches La–O"}, {"frequency_cm-1": 292, "symmetry": "E", "area_percent_of_strongest": "<1", "kinetic_energy_and_motion": "O 96%; stretches La–O"}, {"frequency_cm-1": 303, "symmetry": "B2", "area_percent_of_strongest": 43, "kinetic_energy_and_motion": "O 100%; stretches La–O"}, {"frequency_cm-1": 304, "symmetry": "E", "area_percent_of_strongest": "<1", "kinetic_energy_and_motion": "O 91%; stretches La–O"}, {"frequency_cm-1": 440, "symmetry": "E", "area_percent_of_strongest": 34, "kinetic_energy_and_motion": "O 100%; stretches La–O"}, {"frequency_cm-1": 448, "symmetry": "A1", "area_percent_of_strongest": "<1", "kinetic_energy_and_motion": "O 91%; stretches La–O"}, {"frequency_cm-1": 531, "symmetry": "B1", "area_percent_of_strongest": "<1", "kinetic_energy_and_motion": "O 99%; stretches La–O"}, {"frequency_cm-1": 531, "symmetry": "A1", "area_percent_of_strongest": "<1", "kinetic_energy_and_motion": "O 99%; stretches La–O"}], "optical_modes_by_where_symmetry_allows_them": {"Raman": "4B1 + 4B2", "Raman and infrared": "9A1 + 13E", "neither Raman nor infrared": "2A2"}, "mean_electronic_permittivity": 7.01}, "ground_state": {"method": "r²SCAN", "program": "dft", "energy_above_hull_meV_per_atom": 0, "magnetic_order": "none"}, "notes_on_the_results": {"notes": ["For the three strongest lines, the sites with at least 15% of the kinetic energy are: Cu (68%) and Se2 (17%) in the E line at 64 cm⁻¹; Cu (100%) in the B2 line at 95 cm⁻¹; O (100%) in the B2 line at 303 cm⁻¹. An element's sites are numbered in the structure's order.", "With a least direct gap of only 1.87 eV in r²SCAN, the Raman strengths are rough, and in our test a gap of 1.2 eV gave ZnO the wrong strongest line. They grow fast as a gap narrows, so any error in the gap shows in them, and a laser of 2.33 eV that is near the real gap, or above it, gives other strengths, by resonance.", "Polar modes are given at their transverse frequencies, with only the Raman area that is scattered within about 15 cm⁻¹ of those. Their longitudinal and oblique waves scatter at other frequencies, up to 545 cm⁻¹, and are left out of the lines, the total and the shares."]}, "run_times": {"this_property": ["r²SCAN DFPT Γ-point phonons, permittivity and Born charges with their ground state (16 atoms, 75 k-points, further k-points of its own for the field's response): 89 s on 16 vCPUs (Intel Xeon).", "r²SCAN DFPT Raman tensors and χ⁽²⁾ with their ground state (16 atoms, 48 k-points, 144-point k-mesh for the density and further k-points of its own for the field's response): 2.4 min on 16 vCPUs (Intel Xeon).", "Together these used 62 vCPU-minutes."]}}